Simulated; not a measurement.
{"formula": "Ti4Bi2P", "space_group": "I4/mcm", "property": "electric field gradients and quadrupole couplings", "method": {"name": "r²SCAN", "program": "dft", "known_error": "In our tests on 74 crystals, 83 quadrupole couplings of various elements lay typically 10% from the measured ones, and within 25% four times in five, though small ones can be far off."}, "notes": ["The gradients are for atoms at rest. Vzz is the tensor's principal value of largest size. A coupling is the size of eQVzz/h, for the isotope's tabulated quadrupole moment Q (Stone, IAEA, INDC(NDS)-0833, 2021, and for Bi arXiv:2503.19488). The gradients are calculated with harder PAW data than usual, which can change the gradients at elements other than Bi by about a tenth.", "Spin–orbit coupling is left out, which can move the gradients at and beside Bi. In our tests it moved some heavy elements' by next to nothing, and Bi's in Bi₂Se₃ by over half."], "caution": "Some of these results are doubtful; see the notes after them.", "structure": {"cell": {"a": 10.45, "c": 4.88}, "sites": [["Ti", "16k", 0.0788, 0.1933, 0], ["Bi", "8h", 0.1414, 0.6414, 0], ["P", "4a", 0, 0, 0.25]], "relaxed_in": "r²SCAN", "starting_structure": "a guess, made by putting other elements into another crystal's structure, and relaxing or resizing it with learned potentials"}, "values": {"sites": {"Ti": {"Vzz_1e21_V_per_m2": -1.69, "asymmetry": 0.84, "isotope": "49Ti", "quadrupole_coupling_size_MHz": 10.1, "highest_NQR_line_MHz": 2.0}, "Bi": {"Vzz_1e21_V_per_m2": -18.3, "asymmetry": 0.17, "Vzz_axis": "at right angles to c (towards a neighbouring Ti)", "isotope": "209Bi", "quadrupole_coupling_size_MHz": 187, "highest_NQR_line_MHz": 31.0}, "P": {"Vzz_1e21_V_per_m2": 7.7, "asymmetry": 0.0}}}, "ground_state": {"method": "r²SCAN", "program": "dft", "energy_above_hull_meV_per_atom": 1, "magnetic_order": "none"}, "notes_on_the_results": {"notes": ["By Löwdin's projections, Bi's p orbital along the axis of Vzz holds 1.27 electrons, and the two across it 1.25 each on average. These counts move charge from anions to cations, so they compare only between sites with like neighbours, and to about 0.03 electron. In our tests an imbalance of under 0.2 electron followed the gradient poorly.", "At Ti and P, a coarser mesh of k-points may change the gradient by up to a quarter, or by 0.04 × 10²¹ V/m² where it is small.", "Where the asymmetry is near 1, Vzz's sign and axis say little."]}, "run_times": {"this_property": ["r²SCAN single point with electric field gradients (14 atoms, 648 k-points, 800 eV cutoff): 33 s on 16 vCPUs (AMD EPYC).", "r²SCAN single point with electric field gradients (14 atoms, 320 k-points, 800 eV cutoff): 60 s on 4 vCPUs (AMD EPYC).", "r²SCAN single point (14 atoms, 320 k-points): 37 s on 4 vCPUs (AMD EPYC).", "Together these used 15 vCPU-minutes."]}}